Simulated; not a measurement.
{"formula": "RbAg2BrCl2", "space_group": "P2_1/m", "property": "spin–orbit splittings at the band edges", "method": {"name": "r²SCAN with spin–orbit coupling", "program": "dft", "known_error": "In our tests on 11 semiconductors with no atom heavier than tellurium, r²SCAN's split-off energies were typically 5% under the measured ones (in Carrier and Wei, arXiv:cond-mat/0403409), while its gaps are usually too narrow, and its spin splittings have had only one test against measurement (Sakano et al., arXiv:1205.3005)."}, "notes": ["The bands, and so the gap, were made self-consistent with spin–orbit coupling, with no atom moved.", "The crystal has an inversion, which with time reversal keeps every level twofold, so no band's spins are split.", "The remaining notes are on the crystal's structure and ground state.", "r²SCAN+rVV10 puts Cu's and Ag's filled d levels too high, so such a compound's gap is typically 1 to 2 eV too narrow, and can close."], "values": {"r²SCAN_gap_without_the_coupling_eV": 2.35, "r²SCAN_gap_with_the_coupling_eV": 2.32, "valence_top_at": "Γ", "conduction_bottom_at": "Γ", "valence_spin_splitting_meV": 0, "valence_spin_splitting_coefficient_α_eV_Å": 0, "conduction_spin_splitting_meV": 0, "conduction_spin_splitting_coefficient_α_eV_Å": 0}, "structure": {"cell": {"a": 7.577, "b": 5.715, "c": 8.051, "beta": 108.66}, "sites": [["Rb", "2e", 0.1525, 0.25, 0.3248], ["Ag", "4f", 0.3978, 0.0017, 0.8155], ["Br", "2e", 0.7268, 0.25, 0.9354], ["Cl", "2e", 0.0952, 0.25, 0.7142], ["Cl", "2e", 0.6105, 0.25, 0.4467]], "relaxed_in": "r²SCAN+rVV10", "starting_structure": "a calculated one from the Alexandria database"}, "ground_state": {"method": "r²SCAN+rVV10", "program": "dft", "energy_above_hull_meV_per_atom": 46, "magnetic_order": "none"}, "notes_on_the_results": {"notes": ["Without the coupling, neither edge is a threefold level that lies clear of the other bands, so no split-off energy is given."]}, "run_times": {"this_property": ["r²SCAN single point, 2 runs (12 atoms): 8 s (36 k-points) and 22 s (120 k-points) on 4 vCPUs (Intel Xeon).", "r²SCAN single point with band energies (12 atoms, 36 k-points, bands at 75 k-points): 5 s on 16 vCPUs (AMD EPYC).", "r²SCAN single point with band energies (12 atoms, 36 k-points, bands at 13 k-points): 12 s on 4 vCPUs (Intel Xeon).", "r²SCAN+SOC single point with band energies (12 atoms, 36 k-points, with a search for the band edges over many further k-points): 11 s on 16 vCPUs (AMD EPYC).", "Together these used 7.1 vCPU-minutes."]}}